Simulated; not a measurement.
{"formula": "SiC", "space_group": "P6_3mc", "property": "point defect", "of": {"defect": "C vacancy", "site": ["C", "2b", "1/3", "2/3", 0.0418]}, "method": {"name": "HSE06 supercell at one k-point, with the atoms relaxed from where r²SCAN left them after a search in PBEsol, and corrected for its size, with r²SCAN's changes of energy in a larger supercell of 228 atoms", "program": "VASP 6.6.1, with our DFT code for the band gap and the permittivities, and pydefect 0.10.1 for the correction", "known_error": "Seven anion vacancies' levels were 0.5 eV from measured ones on average; those tests had no larger supercell and no relaxation in the hybrid."}, "notes": ["An element's sites are numbered in the order in which the structure lists them.", "The remaining notes are on the crystal's structure and ground state.", "The gap in r²SCAN is typically 20 to 30% too narrow, by our tests."], "caution": "Some of these results are doubtful; see the notes after them.", "structure": {"cell": {"a": 3.078, "c": 15.106}, "sites": [["Si", "2a", 0, 0, 0], ["Si", "2b", "1/3", "2/3", 0.1668], ["Si", "2b", "1/3", "2/3", 0.8333], ["C", "2a", 0, 0, 0.3746], ["C", "2b", "1/3", "2/3", 0.0418], ["C", "2b", "1/3", "2/3", 0.7083]], "relaxed_in": "r²SCAN", "starting_structure": "a measured one from the Crystallography Open Database"}, "values": {"host_band_gap_eV": 2.92, "stable_charges": [2, 1, 0, -2], "further_charges_may_be_stable": true, "transition_levels": [{"charges": "+2/+1", "above_valence_band_eV": 1.71, "below_conduction_band_eV": 1.2}, {"charges": "+1/0", "above_valence_band_eV": 1.8, "below_conduction_band_eV": 1.11}, {"charges": "0/-2", "above_valence_band_eV": 2.83, "below_conduction_band_eV": 0.09}], "capture_of_a_carrier": {"charge_before": 1, "captures": "hole", "zero_phonon_line_eV": 1.71, "relaxation_energy_eV": 0.61, "mean_phonon_energy_meV": 64, "huang_rhys_factor": 9.5, "classical_barrier_to_nonradiative_capture_eV": 0.5, "emission_peak_if_radiative_eV": 1.1, "emission_width_at_300_K_eV": 0.51}}, "ground_state": {"method": "r²SCAN", "program": "our DFT code", "energy_above_hull_meV_per_atom": 0, "magnetic_order": "none"}, "notes_on_the_results": {"notes": ["Charges from +4 to −2 were calculated, in a supercell of 108 atoms whose images lie 9.2 Å apart. There, at one mean-value k-point, away from Γ, VASP relaxed 54 defect structures with PBEsol, and then, with r²SCAN, the best at each charge that the defect held. A relaxation stops, often at its first step in the second functional, once it is predicted to gain under 4 meV more in the first or 8 meV in the second, and that gain is counted. One that runs out of steps may have up to 50 meV left. The size correction (after Kumagai and Oba) uses a static permittivity of 9.8 to 10.2 by axis. Each of three sites of C had its own search through the charges. The numbers here are for the site C2, on which the defect costs least in r²SCAN, to within 0.1 eV, in mid-gap.", "VASP then relaxed the perfect cell and five of the defect's structures in HSE06, on the same lattice. The perfect cell's atoms hardly moved. The valence-band top is the perfect cell's highest level, moved by r²SCAN's step from its k-point to the true top, and the gap of 2.9 eV is HSE06's by our DFT code.", "With r²SCAN, VASP also relaxed the states that are stable or nearly so in a larger supercell, of 228 atoms whose images lie 13.4 Å apart, and corrected them likewise. That changed their energies by +0.17 eV at +2, +0.22 eV at +1, +0.22 eV at 0, +0.20 eV at −1 and +0.13 eV at −2. HSE06 wasn't run in that cell, and its energies at those charges are given the same changes.", "As the Fermi level rises through the gap, the defect's charge goes from +2 to +1, then 0, then −2. (+2/+1) lies 1.71 eV above the valence-band top and 1.20 eV below the conduction-band bottom. (+1/0) lies 1.80 eV above the valence-band top and 1.11 eV below the conduction-band bottom. (0/−2) lies 2.83 eV above the valence-band top and 0.09 eV below the conduction-band bottom. It takes more than one electron at once, but there the charge −1 lies 0.03 eV higher, so near that a negative U isn't shown.", "Counting from the valence-band top, the study from r²SCAN's energies, in the same gap, has (+2/+1) at 1.69 eV; (+1/0) at 1.92 eV; (0/−1) at 2.81 eV; (−1/−2) at 2.85 eV.", "At a charge of +2, its 4 nearest Si (at first 1.89 Å away) move about 0.15 Å outwards. At a charge of +1, with one unpaired electron and 52% of the atoms' spin on three Si, its 4 nearest Si (at first 1.89 Å away) move about 0.05 Å outwards. At a charge of 0, its 4 nearest Si (at first 1.89 Å away) move about 0.05 Å inwards. At a charge of −2, its 4 nearest Si (at first 1.89 Å away) move by up to 0.6 Å inwards.", "The defect's own relaxation in HSE06 gained 0.00 eV at +2, 0.01 eV at +1, 0.01 eV at 0, 0.00 eV at −1 and 0.01 eV at −2.", "At a charge of +1 the defect can capture a hole from the valence-band top, which frees 1.71 eV. The atoms then move, by 1.7 amu^½ Å in mass-weighted distance, and give 0.61 eV to phonons, so the emission peaks at 1.10 eV. Of that relaxation, 0.10 eV is the correction for the cell's size, mostly for the ions' polarisation beyond it. The motion and its forces are only those within the cell. By the forces that set off that motion, the phonons' mean energy is 64 meV, and so the Huang–Rhys factor is 9.5. That makes the band 0.46 eV wide at half its height in the cold, and 0.51 eV at 300 K. The two states' parabolas cross 0.50 eV up, which is the classical barrier to capture without light. Any error in HSE06's gap passes into these energies. Stiff modes rule the phonons' mean energy, so the Huang–Rhys factor is a lower bound. In our one test, HSE06 put the emission of C in GaN 0.6 eV too low.", "That near the conduction-band bottom, and at so high a charge, (0/−2) may not lie in the gap at all, given the error of the correction for the cell's size.", "The levels on the other sites are only for information, and are from r²SCAN's energies in the first supercell, counted from HSE06's valence-band top. On C3 it costs 0.02 eV less in mid-gap, and has (+2/+1) at 1.68 eV; (+1/0) at 1.96 eV; (0/−1) at 2.85 eV. On C1 it costs 0.06 eV more in mid-gap, and has (+2/+1) at 1.68 eV; (+1/0) at 2.00 eV; (0/−1) at 2.76 eV.", "The charge +1 is stable by only 0.05 eV, which is within this method's error, so it may not be stable at all. HSE06 often makes so wide a gap too narrow, by a few tenths of an eV or, in the widest, by over 2 eV, so levels may lie further from one edge or both than is given, and one just inside the true gap may be missed.", "The remaining notes are on the crystal's structure and ground state.", "One structure of this formula that might lie lower, SiC (a second form in space group R3m, with 98 atoms in its primitive cell), went uncalculated, so the energy above the hull may be too low."]}, "run_times": {"this_property": ["Our DFT code, r²SCAN single point (12 atoms, 128 k-points): 3 s on 4 vCPUs (AMD EPYC).", "Our DFT code, HSE06 single point (12 atoms, 128 k-points): 12 s on 16 vCPUs (AMD EPYC).", "Our DFT code, r²SCAN single point with band energies (12 atoms, 200 k-points, bands at 4 k-points): 6 s on 4 vCPUs (AMD EPYC).", "Our DFT code, r²SCAN DFPT Γ-point phonons, permittivity and Born charges with their ground state (12 atoms, 128 k-points, 128-point k-mesh for the density and further k-points of its own for the field's response): 23 s on 16 vCPUs (AMD EPYC).", "pydefect, finite-size charge corrections, 67 runs: 2 to 4 s each on 4 vCPUs (AMD EPYC), summing to 3.1 min.", "Its runs, timed or not, include those on the perfect crystal, and the semilocal search for the defect's structures."]}}